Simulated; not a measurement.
{"formula": "Ba2AuAs", "space_group": "R3m", "property": "refractive index and optical absorption", "method": {"name": "r²SCAN+rVV10 by independent particles, moved to HSE06's gap, without excitons, local fields, phonons or spin–orbit coupling", "program": "dft", "known_error": "In our tests on 54 crystals with direct gaps over 1.2 eV, it missed the refractive index measured below the gap by 3% on average, while Abbe numbers were about a quarter too high, and absorption near the edge was often only half the measured."}, "notes": ["If p, d or f levels of Au form a band edge, spin–orbit coupling mixes them, which can brighten a weak or forbidden transition, though not one that parity forbids, and can shrink the spread between polarisations.", "The onsets share the error of HSE06's gap. In our tests on 150 semiconductors to which it gave 1 to 4 eV, HSE06 missed the measured gap by 0.3 eV on average, and was up to about 1 eV too narrow in ionic ones.", "Coordinates of k are in the reciprocal axes of the conventional cell."], "caution": "Some of these results are doubtful; see the notes after them.", "structure": {"cell": {"a": 4.675, "c": 23.575}, "sites": [["Ba", "3a", 0, 0, 0], ["Ba", "3a", 0, 0, 0.1843], ["Au", "3a", 0, 0, 0.4267], ["As", "3a", 0, 0, 0.5915]], "relaxed_in": "r²SCAN+rVV10", "starting_structure": "a calculated one from the Alexandria database"}, "values": {"refractive_index_at_long_wavelengths": 3.13, "electronic_permittivity": 9.81, "refractive_index_at_589_nm": 3.8, "refractive_index_at_589_nm_by_polarisation": {"across c": 3.18, "along c": 4.8}, "birefringence_at_long_wavelengths": 0.299, "birefringence_at_589_nm": 1.62, "abbe_number": null, "onset_of_direct_absorption_at_1_per_μm_eV": 1.21, "onset_above_band_gap_eV": 0.12, "onset_of_direct_absorption_at_10_per_μm_eV": 1.48, "direct_absorption_at_589_nm_per_μm": 26, "efficiency_of_an_ideal_solar_cell_0.5_μm_thick_by_direct_absorption_percent": 28.8}, "ground_state": {"method": "r²SCAN+rVV10", "program": "dft", "energy_above_hull_meV_per_atom": 122, "magnetic_order": "none"}, "notes_on_the_results": {"notes": ["Every transition is moved up by 0.31 eV, which makes the least direct gap 1.19 eV, as in HSE06. The band gap in HSE06 is 1.09 eV, and without phonons nothing is absorbed between the two.", "The transition across r²SCAN+rVV10's least direct gap, at the zone-boundary point k = (0, 0.5, 1), is weak: its Kane energy 2|p|²/m is 0.50 eV, as a mean over polarisations (0.76 across c and 0.00 along c). The first transition at that point whose mean Kane energy is 1 eV or more lies 0.78 eV higher.", "Some polarisation reaches 1 per μm at 1.20 eV, and at 1.39 eV all of them do, a spread of 0.19 eV. By axis, it is first reached at 1.20 eV across c and 1.39 eV along c.", "Up to 8 eV, the mean ε₂, smoothed by 0.1 eV, has peaks of 8.9 at 1.7 eV, 13 at 2.5 eV, 9.1 at 3.8 eV and 6.7 at 6.1 eV.", "Light of 589 nm lies above the direct gap, so the index there is the real part of a complex one, which we haven't tested and which can change fast with the wavelength. The mean index rises by 0.2401 from 656 to 486 nm, for an Abbe number of 11.6, which doesn't count, since the crystal absorbs at or near those wavelengths.", "Sunlight (AM1.5G) offers 44.4 mA/cm² above the band gap of 1.09 eV, of which a film 500 nm thick on a mirror, with no reflection at its front, absorbs 39.3 by direct transitions. With only the radiative loss of a perfect absorber with that gap, a film's efficiency would be 28.8%.", "Spin–orbit coupling, which is left out, narrows the least direct gap by 0.05 eV, and may move the onsets by as much.", "The remaining notes are on the crystal's structure and ground state.", "Another structure of this formula, one from the Materials Project in space group Fm-3m, lies 106 meV per atom below the crystal.", "At its size, the gap in r²SCAN+rVV10 is typically 20 to 40% too narrow, by our tests, and can be under half the real one."]}, "run_times": {"this_property": ["HSE06 single point with band energies (4 atoms, 108 k-points, bands at 5 k-points): 14 s on 16 vCPUs (AMD EPYC).", "r²SCAN+rVV10 single point with independent-particle optics (4 atoms, 256 k-points, 63 bands, k·p interpolation between the k-points): 24 s on 4 vCPUs (AMD EPYC).", "r²SCAN+rVV10 single point with independent-particle optics (4 atoms, 256 k-points, 1 k-point for the optics, 18 empty bands): 18 s on 4 vCPUs (AMD EPYC).", "Together these used 6.5 vCPU-minutes."]}}